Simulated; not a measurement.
{"formula": "Ca2Cu2HfS5", "space_group": "C2/m", "property": "band gap", "method": {"name": "HSE06, without phonons or spin–orbit coupling, but for the values that name the coupling", "program": "dft", "known_error": "In our tests on nine compounds of Cu with an early transition metal, HSE06 was usually too wide, by 0.3 eV on average, and in two such oxides of Ag it was within 0.25."}, "notes": ["The change that spin–orbit coupling makes to the gap is from HSE06 made self-consistent with it.", "Coordinates of k are in the reciprocal axes of the conventional cell."], "structure": {"cell": {"a": 12.538, "b": 3.761, "c": 9.156, "beta": 116.61}, "sites": [["Ca", "4i", 0.1669, 0, 0.7069], ["Cu", "4i", 0.4364, 0, 0.7011], ["Hf", "2a", 0, 0, 0], ["S", "2d", 0, 0.5, 0.5], ["S", "4i", 0.1654, 0, 0.2931], ["S", "4i", 0.3837, 0, 0.0624]], "relaxed_in": "r²SCAN", "starting_structure": "a calculated one, made by putting other elements into a structure from the Materials Project or the Crystallography Open Database and relaxing it with the learned potential PET-OMat"}, "values": {"band_gap_eV": 1.02, "gap_type": "indirect", "valence_top_at": "Γ", "conduction_bottom_at": "zone-boundary point k = (1, 0, 0)", "least_direct_gap_eV": 1.26, "least_direct_gap_at": "zone-boundary point k = (1, 0, 0)", "band_gap_with_spin_orbit_eV": 1.03, "least_direct_gap_with_spin_orbit_eV": 1.26}, "ground_state": {"method": "r²SCAN", "program": "dft", "energy_above_hull_meV_per_atom": 18, "band_gap_eV": 0.38, "band_gap_with_spin_orbit_eV": 0.38, "magnetic_order": "none"}, "run_times": {"this_property": ["HSE06 single point with band energies (10 atoms, 108 k-points, bands at 4 k-points): 36 s on 16 vCPUs (AMD EPYC).", "HSE06 single point (10 atoms, 24 k-points): 7 s on 16 vCPUs (AMD EPYC).", "HSE06+SOC single point (10 atoms, 24 k-points): 44 s on 16 vCPUs (AMD EPYC).", "Together these used 23 vCPU-minutes."]}}